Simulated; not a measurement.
{"formula": "C11H16N2O2S", "space_group": "P-1", "property": "spin–orbit splittings at the band edges", "method": {"name": "r²SCAN with spin–orbit coupling", "program": "dft", "known_error": "In our tests on 11 semiconductors with no atom heavier than tellurium, r²SCAN's split-off energies were typically 5% under the measured ones (in Carrier and Wei, arXiv:cond-mat/0403409), while its gaps are usually too narrow, and its spin splittings have had only one test against measurement (Sakano et al., arXiv:1205.3005)."}, "notes": ["The bands, and so the gap, were made self-consistent with spin–orbit coupling, with no atom moved.", "The crystal has an inversion, which with time reversal keeps every level twofold, so no band's spins are split.", "Coordinates of k are in the reciprocal axes of the conventional cell.", "The remaining notes are on the crystal's structure and ground state.", "In a crystal of molecules, the gap in r²SCAN+rVV10 was typically 35 to 45% narrower than by G₀W₀ in our tests."], "structure": {"cell": {"a": 7.747, "b": 8.722, "c": 9.046, "alpha": 104.7, "beta": 95.45, "gamma": 111.09}, "sites": [["C", "2i", 0.0069, 0.2134, 0.1437], ["C", "2i", 0.0365, 0.9519, 0.6787], ["C", "2i", 0.0536, 0.1003, 0.2062], ["C", "2i", 0.1263, 0.7251, 0.8052], ["C", "2i", 0.1274, 0.4344, 0.7832], ["C", "2i", 0.1686, 0.8902, 0.6248], ["C", "2i", 0.2152, 0.7735, 0.6851], ["C", "2i", 0.2627, 0.4179, 0.6754], ["C", "2i", 0.2702, 0.5184, 0.5598], ["C", "2i", 0.4458, 0.2093, 1.0018], ["C", "2i", 0.4695, 0.8004, 0.5439], ["H", "2i", -0.0172, 0.386, 0.7165], ["H", "2i", 0.0025, 0.0415, 0.63], ["H", "2i", 0.0723, 0.256, 0.0529], ["H", "2i", 0.1245, 0.3588, 0.8627], ["H", "2i", 0.1558, 0.051, 0.1649], ["H", "2i", 0.129, 0.4713, 0.4864], ["H", "2i", 0.2352, 0.9311, 0.5335], ["H", "2i", 0.2136, 0.2812, 0.6084], ["H", "2i", 0.3609, 0.4926, 0.4803], ["H", "2i", 0.3454, 0.1386, 0.8905], ["H", "2i", 0.4043, 0.4556, 0.7429], ["H", "2i", 0.3995, 0.7772, 0.4238], ["H", "2i", 0.4121, 0.3139, 0.0683], ["H", "2i", 0.4139, 0.2413, 0.4624], ["H", "2i", 0.4487, 0.1218, 0.0684], ["H", "2i", 0.4714, 0.0618, 0.3929], ["O", "2i", 0.2938, 0.8428, 0.1366], ["O", "2i", 0.3239, 0.5625, 0.1043], ["N", "2i", 0.1707, 0.6127, 0.8784], ["N", "2i", 0.3455, 0.7074, 0.6312], ["S", "2i", 0.3292, 0.7009, 0.0427]], "relaxed_in": "r²SCAN+rVV10", "starting_structure": "a measured one from the Crystallography Open Database"}, "values": {"r²SCAN_gap_without_the_coupling_eV": 3.44, "r²SCAN_gap_with_the_coupling_eV": 3.44, "valence_top_at": "zone-boundary point k = (0.5, 0, 0)", "conduction_bottom_at": "zone-boundary point k = (0, 0.5, 0)", "valence_spin_splitting_meV": 0, "valence_spin_splitting_coefficient_α_eV_Å": 0, "conduction_spin_splitting_meV": 0, "conduction_spin_splitting_coefficient_α_eV_Å": 0}, "ground_state": {"method": "r²SCAN+rVV10", "program": "dft", "energy_above_hull_meV_per_atom": 195, "magnetic_order": "none"}, "notes_on_the_results": {"notes": ["Without the coupling, neither edge is a threefold level that lies clear of the other bands, so no split-off energy is given.", "The remaining notes are on the crystal's structure and ground state.", "Its volume ends 5% smaller than in the measured structure from which it began. The calculation leaves out thermal and zero-point expansion."]}, "run_times": {"this_property": ["r²SCAN single point, 2 runs (64 atoms): 8 s (3×3×3 k-mesh) and 18 s (80 k-points) on 16 vCPUs (AMD EPYC).", "r²SCAN single point with band energies, 3 runs (64 atoms, 3×3×3 k-mesh): from 13 s (bands at 30 k-points) to 19 s (bands at 59 k-points) on 16 vCPUs (AMD EPYC), summing to 49 s.", "r²SCAN+SOC single point with band energies (64 atoms, 3×3×3 k-mesh, with a search for the band edges over many further k-points): 29 s on 16 vCPUs (AMD EPYC).", "Together these used 28 vCPU-minutes."]}}